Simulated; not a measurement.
{"formula": "KYbSiS4", "space_group": "P2_1", "property": "a calculation that gave no result", "of": "the band gap in LAK, TASK, mTASK or HLE17, semilocal stand-ins for a hybrid", "method": {"name": "a meta-GGA made for gaps, starting from the crystal as relaxed in r²SCAN", "program": "VASP 6.6.1", "settings": {"functional": "mTASK"}, "in_general": "Each meta-GGA is self-consistent on the ground state's structure and magnetic order, without spin–orbit coupling. Against measured gaps, our mean signed errors for s–p semiconductors and for insulators over 4.5 eV were: TASK +0.1 and −0.5 eV, mTASK +0.4 and +0.5, LAK −0.2 and −2.4, HLE17 −0.3 and −1.7, and r²SCAN −0.6 and −2.5. All were low for oxides with empty d shells, and TASK averaged −0.7 in oxides and fluorides. VASP gives the levels, and our own scripts find the band edges. Any check in GPAW calls Libxc through a wrapper of our own for LAK and HLE17, and makes some of its PAW files afresh."}, "notes": ["Its times may leave out other runs that it had begun."], "structure": {"cell": {"a": 6.398, "b": 6.619, "c": 8.54, "beta": 107.35}, "sites": [["K", "2a", 0.2347, 0, 0.4359], ["Yb", "2a", 0.2658, 0.97, 0.947], ["Si", "2a", 0.2797, 0.5182, 0.1737], ["S", "2a", 0.0735, 0.5758, 0.9329], ["S", "2a", 0.0827, 0.5195, 0.3313], ["S", "2a", 0.4779, 0.2479, 0.7804], ["S", "2a", 0.4717, 0.2515, 0.1973]], "relaxed_in": "r²SCAN", "starting_structure": "a measured one from the Crystallography Open Database"}, "notes_on_the_results": {"notes": ["It was stopped before it finished."]}, "run_times": {"this_calculation": ["VASP, mTASK ground state and band-edge search, including its r²SCAN start, unfinished (28 atoms, 36 k-points, spin-polarised): 13 h on 16 vCPUs (Intel Xeon)."]}}